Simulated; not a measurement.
{"formula": "AgCuGa2O4", "space_group": "P-6m2", "property": "point defect", "of": {"defect": "Ga on Cu's site"}, "method": {"name": "DD-RSH-CAM supercell at one k-point, with the atoms held where r²SCAN left them after a search in PBEsol, and corrected for its size", "program": "VASP 6.6.1, with our DFT code for the band gap and the permittivities, and pydefect 0.10.1 for the correction"}, "notes": ["Charges from +2 to 0 were calculated, in a supercell of 96 atoms whose images lie 10.3 Å apart. There, at one mean-value k-point, away from Γ, VASP relaxed eight defect structures with PBEsol, and then, with r²SCAN, the best at each charge that the defect held. A relaxation stops, often at its first step in the second functional, once it is predicted to gain under 4 meV more in the first or 8 meV in the second, and that gain is counted. One that runs out of steps may have up to 50 meV left. The size correction (after Kumagai and Oba) uses a static permittivity of 7.6 to 11.6 by axis.", "Only the nearest neighbours are listed, so longer bonds may be left out.", "The remaining notes are on the crystal's structure and ground state.", "r²SCAN binds monovalent Cu in oxides too weakly against divalent Cu and the metal, by about 0.1 eV for each Cu atom in our test against measurement. So it makes Cu₂O unstable against CuO and Cu, though the real one is stable.", "r²SCAN puts Cu's and Ag's filled d levels too high, so such a compound's gap is typically 0.8 to 1.5 eV too narrow, and can close."], "caution": "Some of these results are doubtful; see the notes after them.", "structure": {"cell": {"a": 2.976, "c": 11.924}, "sites": [["Ag", "1a", 0, 0, 0], ["Cu", "1d", "1/3", "2/3", 0.5], ["Ga", "2i", "2/3", "1/3", 0.2605], ["O", "2g", 0, 0, 0.1763], ["O", "2h", "1/3", "2/3", 0.3449]], "relaxed_in": "r²SCAN", "starting_structure": "a calculated one from the Open Quantum Materials Database"}, "values": {"host_band_gap_eV": 2.28, "stable_charges": [2, 1, 0], "further_charges_may_be_stable": true, "transition_levels": [{"charges": "+2/+1", "above_valence_band_eV": 0.56, "below_conduction_band_eV": 1.72}, {"charges": "+1/0", "above_valence_band_eV": 2.05, "below_conduction_band_eV": 0.23}]}, "ground_state": {"method": "r²SCAN", "program": "our DFT code", "energy_above_hull_meV_per_atom": 31, "magnetic_order": "none"}, "notes_on_the_results": {"notes": ["VASP then ran DD-RSH-CAM on three of the defect's structures and on the perfect cell, with the atoms held. Those are the states that were stable in r²SCAN or might become so, and the hybrid hasn't tested any other charge. The valence-band top is the perfect cell's highest level, moved by r²SCAN's step from its k-point to the true top, and the gap of 2.3 eV is DD-RSH-CAM's by our DFT code. DD-RSH-CAM's share of exact exchange falls from 100% at short range to 18% at long range, which is the inverse of the crystal's electronic permittivity, and is half way between at 0.3 Å. In our tests DD-RSH-CAM gives Cu₂O its measured gap, but makes those of CuCl, CuBr and CuI 0.5 to 0.8 eV too wide.", "As the Fermi level rises through the gap, the defect's charge goes from +2 to +1, then 0. (+2/+1) lies 0.56 eV above the valence-band top and 1.72 eV below the conduction-band bottom. (+1/0) lies 2.05 eV above the valence-band top and 0.23 eV below the conduction-band bottom. No negative state was found to be stable in the gap.", "Counting from the valence-band top, the study from r²SCAN's energies, in HSE06's gap of 1.6 eV, has (+2/+1) at 0.62 eV; (+1/0) at 1.23 eV. That puts (+2/+1) 1.03 eV and (+1/0) 0.41 eV below HSE06's conduction-band bottom.", "At a charge of +2, it has 2 O at 1.85 Å, where Cu had 2 O at 1.85 Å, and lies 0.7 Å off the site. At a charge of +1, with one unpaired electron and 58% of the atoms' spin on two Cu, it has 2 O at 1.93 Å, where Cu had 2 O at 1.85 Å, and lies 0.7 Å off the site. At a charge of 0, it has 2 O at 2.00 Å, where Cu had 2 O at 1.85 Å, and lies 0.6 Å off the site.", "At a charge of +2, DD-RSH-CAM leaves a force of 1.1 eV/Å, net of any in the perfect cell, on an atom, so that state might gain up to some tenths of an eV by relaxing.", "No run was made at a negative charge, since the search stops where PBEsol shows no level of the defect's own for more electrons, so such a state isn't ruled out."], "on_the_method": {"known_error": "This sort of defect wasn't checked systematically, but donors' levels deeper than 0.1 eV were 0.4 eV from measured ones on average, and anion vacancies' 0.2 eV."}}, "run_times": {"this_property": ["Our DFT code, r²SCAN DFPT permittivity and Born charges with their ground state (8 atoms, 363 k-points, further k-points of its own for the field's response): 15 s on 16 vCPUs (AMD EPYC).", "Our DFT code, RPA@r²SCAN dielectric matrix at one q-point with its ground state (8 atoms, 9 k-points, 821 empty bands, 150 eV screening cutoff): 13 s on 4 vCPUs (AMD EPYC).", "Our DFT code, DD-RSH-CAM single point (8 atoms, 243 k-points): 43 s on 16 vCPUs (Intel Xeon).", "Our DFT code, DD-RSH-CAM's screened stand-in single point with band energies (8 atoms, 243 k-points, bands at 4 k-points): 67 s on 16 vCPUs (AMD EPYC).", "Our DFT code, r²SCAN single point (8 atoms, 128 k-points): 8 s on 4 vCPUs (AMD EPYC).", "Our DFT code, HSE06 single point with band energies (8 atoms, 243 k-points, bands at 4 k-points): 70 s on 16 vCPUs (AMD EPYC).", "Our DFT code, r²SCAN single point with band energies (8 atoms, 300 k-points, bands at 4 k-points): 6 s on 4 vCPUs (AMD EPYC).", "Our DFT code, r²SCAN DFPT Γ-point phonons, permittivity and Born charges with their ground state (8 atoms, 363 k-points, further k-points of its own for the field's response): 34 s on 16 vCPUs (AMD EPYC).", "pydefect, finite-size charge corrections, 9 runs: 2 to 4 s each on 4 vCPUs (AMD EPYC), summing to 26 s.", "Its runs, timed or not, include those on the perfect crystal, and the semilocal search for the defect's structures."]}}